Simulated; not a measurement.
{"material": "amorphous Ni₇₄B₂₀Si₆", "nominal_atomic_percent": {"B": 20.0, "Ni": 74.0, "Si": 6.0}, "how_its_cells_were_made": "The learned potential PET-MAD-S 1.6 cooled 6 melts of about 100 atoms (starting temperature 2200 to 2500 K) at 61 to 69 K/ps, with its pressure corrected to DFT's, to 45% of their starting temperature, and then to 300 K in a few ps. VASP, in r²SCAN at one k-point, with collinear spin from a ferromagnetic start, then relaxed each glass's atoms and volume at 0 K. So fast a quench leaves more disorder than a real glass has, and the composition may really crystallise or unmix.", "cell": "Number 6 of 6. One cell's values scatter about the glass's.", "atoms_in_the_cell": {"B": 20, "Ni": 74, "Si": 6}, "structure": {"method": "A learned potential's quench, relaxed in r²SCAN by VASP.", "cubic_cell_side_angstrom": 9.879, "positions_angstrom": {"B": [[8.93, 9.47, 4.39], [4.69, 6.08, 5.13], [9.86, 6.33, 2.45], [6.63, 9.11, 8.49], [2.48, 3.75, 6.08], [5.08, 2.08, 1.37], [1.68, 0.58, 5.04], [4.02, 9.06, 2.77], [6.92, 4.09, 8.3], [4.48, 1.62, 7.42], [7.42, 6.69, 6.64], [1.81, 3.08, 8.96], [0.07, 2.31, 3.26], [9.55, 3.98, 6.78], [7.43, 4.13, 4.32], [5.22, 1.96, 4.29], [9.31, 0.53, 7.51], [2.37, 9.11, 7.77], [3.19, 6.79, 4.74], [8.7, 2.8, 0.28]], "Ni": [[7.62, 4.62, 6.34], [8.6, 7.77, 5.43], [0.16, 7.94, 3.59], [1.27, 4.71, 7.88], [3.15, 4.6, 4.33], [0.75, 4.36, 3.02], [5.33, 2.41, 9.3], [1.97, 6.42, 3.22], [3.92, 2.51, 5.62], [7.94, 7.32, 2.56], [6.19, 6.21, 0.91], [6.31, 2.94, 2.98], [2.26, 8.52, 2.07], [4.66, 6.05, 3.09], [8.58, 3.44, 2.28], [9.76, 8.58, 1.21], [5.42, 7.62, 9.12], [1.75, 2.18, 2.18], [1.7, 2.53, 4.54], [2.63, 1.1, 8.7], [9.37, 6.11, 7.01], [9.73, 1.2, 5.42], [7.85, 0.12, 6.06], [2.31, 8.55, 4.49], [3.63, 7.94, 6.59], [2.79, 4.89, 9.64], [1.25, 6.45, 0.86], [6.19, 8.28, 6.68], [3.42, 3.34, 7.84], [5.59, 8.17, 2.01], [6.62, 6.56, 4.75], [7.09, 1.8, 1.1], [7.36, 6.08, 8.57], [5.51, 5.93, 6.91], [3.23, 2.74, 0.5], [0.73, 0.3, 3.33], [5.59, 0.62, 2.84], [8.17, 1.24, 3.51], [5.83, 0.03, 0.27], [2.93, 8.57, 9.58], [1.17, 2.48, 6.94], [3.02, 0.44, 6.37], [1.54, 7.2, 7.89], [3.92, 2.75, 2.97], [8.42, 8.36, 7.77], [4.54, 9.61, 8.1], [0.7, 3.84, 0.6], [7.59, 8.04, 0.19], [0.94, 4.79, 5.46], [7.01, 8.95, 4.05], [8.15, 0.45, 9.26], [9.42, 1.29, 1.44], [8.44, 2.32, 7.24], [0.58, 9.28, 8.81], [6.91, 5.17, 2.76], [9.11, 3.33, 4.81], [3.69, 0.52, 1.31], [3.76, 6.73, 1.01], [7.07, 4.03, 0.38], [4.92, 4.25, 1.4], [5.34, 0.43, 5.55], [5.51, 4.28, 4.84], [8.74, 5.65, 0.99], [3.37, 0.69, 3.92], [3.07, 5.62, 6.47], [8.92, 4.21, 8.71], [6.42, 1.04, 7.64], [8.92, 5.7, 4.14], [4.73, 8.17, 4.4], [6.92, 2.29, 5.31], [5.14, 4.89, 9.0], [5.7, 3.31, 7.07], [0.8, 9.14, 6.42], [0.24, 1.85, 9.06]], "Si": [[7.65, 9.56, 1.87], [1.5, 0.38, 0.77], [9.53, 6.96, 9.2], [2.74, 4.63, 1.99], [3.64, 6.55, 8.47], [1.03, 6.99, 5.55]]}}, "density": {"method": "The volume that VASP's r²SCAN gave after the learned potential's quench.", "known_error": "Against 31 measured amorphous metals it was 3% high on average, and its root-mean-square error in a change was 9%.", "g_per_cm3": 8.14}}